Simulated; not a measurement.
{"formula": "LaTa4Ge2", "space_group": "Cmmm", "property": "plasma frequency and Fermi velocity", "method": {"name": "r²SCAN", "program": "The DFT code and BoltzTraP2 26.3.1", "known_error": "In our tests on 28 metals, its plasma frequencies missed the measured ones by 13% in the median and were mostly too high, most of all in the magnets Fe and FeSn, at 1.7 and 2.6 times the measured."}, "notes": ["BoltzTraP2 interpolated the bands from 660 irreducible k-points. The sums over the Fermi surface are at 300 K, without spin–orbit coupling. The plasma frequency is Drude's, unscreened. All electrons are taken to have one mean free path λ, which isn't calculated. Correlations that make electrons heavier are left out."], "structure": {"cell": {"a": 4.389, "b": 16.936, "c": 3.751}, "sites": [["La", "2a", 0, 0, 0], ["Ta", "4i", 0, 0.3133, 0], ["Ta", "4j", 0, 0.1799, 0.5], ["Ge", "4j", 0, 0.4231, 0.5]], "relaxed_in": "r²SCAN", "starting_structure": "a calculated one from the Alexandria database"}, "values": {"plasma_frequency_eV": 3.89, "rms_fermi_velocity_1e5_m_per_s": 4.45, "resistivity_times_mean_free_path_1e-16_ohm_m2": 15.5, "lowest_plasma_frequency_eV": 2.7, "highest_plasma_frequency_eV": 4.72, "resistivity_times_mean_free_path_along_best_axis_1e-16_ohm_m2": 10.1, "resistivity_times_mean_free_path_along_worst_axis_1e-16_ohm_m2": 30.3}, "ground_state": {"method": "r²SCAN", "program": "dft", "energy_above_hull_meV_per_atom": 109, "magnetic_order": "none"}, "notes_on_the_results": {"notes": ["The plasma frequency is 4.72 eV along c, 3.97 along a and 2.70 along b, with a root mean square of 3.89. On their own k-mesh, these sums have 0.58 states per eV and atom at the Fermi level.", "The resistivity times λ is 10.1 × 10⁻¹⁶ Ω m² along c, 16.2 along a and 30.3 along b, with a harmonic mean of 15.5."]}, "run_times": {"this_property": ["r²SCAN single point with band energies (7 atoms, 324 k-points, bands at 102 k-points): 17 s on 4 vCPUs (AMD EPYC).", "r²SCAN single point with band energies, 4 runs (7 atoms, 324 k-points): from 9 s (bands at 258 k-points) to 13 s (bands at 660 k-points) on 16 vCPUs (AMD EPYC), summing to 45 s.", "BoltzTraP2, band interpolation and Boltzmann transport, 3 runs (7 atoms, 6 bands): from 3 s (102 irreducible k-points) to 5 s (660 irreducible k-points) on 4 vCPUs (AMD EPYC), summing to 12 s.", "Together these used 14 vCPU-minutes."]}}